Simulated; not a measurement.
{"formula": "AgAlTe2", "space_group": "Pmn2_1", "property": "band gap under pressure", "method": {"name": "r²SCAN+rVV10, from cells of slightly less and more volume with the shape and atoms relaxed, at 0 K", "program": "dft", "known_error": "In our tests of r²SCAN on nine mostly stiff crystals without moments, the gap's dE/d ln V was on average 1.0 eV from the measured one and its dE/dP 7 meV per GPa, though a soft crystal's error per GPa can be many times that."}, "notes": ["The slopes leave out spin–orbit coupling, which can change them.", "The remaining notes are on the crystal's structure and ground state.", "r²SCAN+rVV10 puts Cu's and Ag's filled d levels too high, so such a compound's gap is typically 0.6 to 1.1 eV too narrow, and can close."], "structure": {"cell": {"a": 4.399, "b": 8.867, "c": 6.255}, "sites": [["Ag", "2a", 0, 0.1382, 0], ["Al", "2a", 0, 0.6304, 0.0398], ["Te", "2a", 0, 0.3835, 0.2838], ["Te", "2a", 0, 0.8753, 0.2414]], "relaxed_in": "r²SCAN+rVV10", "starting_structure": "a calculated one from the Alexandria database"}, "values": {"gap_slope_with_pressure_meV_per_GPa": 68.1, "gap_slope_with_log_volume_eV": -3.03, "least_direct_gap_slope_with_log_volume_eV": -3.07, "hydrostatic_bulk_modulus_GPa": 44.5}, "ground_state": {"method": "r²SCAN+rVV10", "program": "dft", "energy_above_hull_meV_per_atom": 82, "band_gap_eV": 0.34, "band_gap_with_spin_orbit_eV": 0.35, "magnetic_order": "none"}, "notes_on_the_results": {"notes": ["With 1% less and more volume (steps of 0.01 in ln V), and the shape and atoms relaxed, the pressure changes by +0.45 and −0.44 GPa, which is a bulk modulus of 44.5 GPa. Each 1% of volume changes a by 0.38%, b by 0.31% and c by 0.31%.", "The r²SCAN+rVV10 gap changes by +31 meV when squeezed and by −30 meV when stretched, so dE/d ln V is −3.03 eV and dE/dP is 68.1 meV per GPa.", "The least direct gap changes by +31 meV when squeezed and by −30 meV when stretched, so its dE/d ln V is −3.07 eV and its dE/dP is 68.9 meV per GPa.", "The remaining notes are on the crystal's structure and ground state.", "The crystal lies 82 meV per atom above another structure of this formula, a measured one (COD 1509169) in space group I-42d."]}, "run_times": {"this_property": ["r²SCAN+rVV10 relaxation in a fixed cell, 6 runs (8 atoms, 144 k-points): from 11 s (1 step) to 32 s (5 steps) on 16 vCPUs (AMD EPYC), summing to 2.1 min.", "r²SCAN+rVV10 single point with band energies, 3 runs (8 atoms, 96 k-points, bands at 37 k-points): 31 to 32 s each on 4 vCPUs (AMD EPYC), summing to 95 s.", "Together these used 40 vCPU-minutes."]}}